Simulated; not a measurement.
{"formula": "Zr10CrSb5", "space_group": "I422", "property": "orbital make-up of the electronic states", "method": {"name": "r²SCAN, with Löwdin's projections of the states", "program": "our DFT code", "known_error": "In our tests on 61 crystals, our DFT code and VASP agreed within 0.05 eV on a centre and 1 point on a share nine times in ten, but another choice of orbitals often changes a share by 10 to 60% of itself, and typically moves a centre by 0.1 eV, or by 0.3 for an early metal's d and 0.7 for a metal's p."}, "notes": ["Our DFT code projects the states on free atoms' orbitals, made orthogonal by Löwdin's method, and our own script averages over energy, so counts and shares are approximate.", "A shell's centre is the mean energy of the middle 80% of its filled states, over all its element's atoms, and its marks are the means around their 10% and 90% points. Its count includes its share of the bonds, so a formally empty shell has one too.", "Energies are from the Fermi level, and states are counted down to −17 eV. A shell may have gaps between its marks, so its centre is a mean and needn't be a level. Weight in a distant band can pull a mark far out, and the centre too.", "Densities of states are of both spins, and are converged to about 5%, except beside narrow peaks and in dips. Those at the Fermi level are averaged over about 0.1 eV, so beside a steep edge they take in its tail.", "The rest of the states lies in shells that aren't named, such as most elements' outer s, or in no orbital, as between the atoms. Most metals' empty p shells aren't projected on, so their neighbours' counts and shares take in part of that weight.", "These states are calculated without spin–orbit coupling, which would split Sb 5p.", "The remaining notes are on the crystal's structure and ground state.", "r²SCAN puts the magnetic metals Cr, Fe and Co too low in energy beside many of their compounds, so one that has been made can seem unstable, most of all where that element is among its competing phases.", "r²SCAN can give a metal moments that are too large, or that the real one lacks, and can choose the wrong order."], "values": {"filled_shells": {"Zr 4d": {"electrons_per_atom": 3.2, "centre_eV": -1.72, "lower_mark_eV": -5.1, "upper_mark_eV": -0.3}, "Cr 3d": {"electrons_per_atom": 4.9, "centre_eV": -1.95, "lower_mark_eV": -3.3, "upper_mark_eV": -0.6}, "Sb 5s": {"electrons_per_atom": 1.5, "centre_eV": -10.3, "lower_mark_eV": -10.9, "upper_mark_eV": -8.6}, "Sb 5p": {"electrons_per_atom": 3.6, "centre_eV": -3.73, "lower_mark_eV": -5.2, "upper_mark_eV": -2.1}}, "states_at_the_fermi_level_per_eV_per_atom": 0.68, "mean_states_per_eV_per_atom_in_ranges_from_the_fermi_level": {"−1.5 to 0 eV": 0.95, "−0.3 to 0 eV": 0.7, "0 to 0.3 eV": 0.68, "0 to 1.5 eV": 0.68}, "shares_at_the_fermi_level_percent": {"Zr 4d": 80, "Cr 3d": 7, "Sb 5p": 4, "Sb 5s": 1, "the rest": 8}, "states_at_the_fermi_level_per_eV_per_atom_of_its_element": {"Zr 4d": 0.87, "Cr 3d": 0.74, "Sb 5s": 0.012, "Sb 5p": 0.096}}, "structure": {"cell": {"a": 11.192, "c": 5.59}, "sites": [["Zr", "4c", 0, 0.5, 0], ["Zr", "16k", 0.0775, 0.2173, 0.7586], ["Cr", "2a", 0, 0, 0], ["Sb", "2b", 0, 0, 0.5], ["Sb", "8j", 0.3373, 0.8373, 0.25]], "relaxed_in": "r²SCAN", "starting_structure": "a calculated one from the Materials Project"}, "ground_state": {"method": "r²SCAN", "program": "our DFT code", "energy_above_hull_meV_per_atom": 17, "magnetic_order": "antiferromagnetic"}, "notes_on_the_results": {"notes": ["Within 1.5 eV of the Fermi level the density of states, per eV and atom and averaged over about 0.1 eV, is highest (1.38) at −0.90 eV. It stays above half of that from −1.18 to −0.03 eV. Within 1.5 eV of the Fermi level it is lowest (0.62) at −1.25 eV."]}, "run_times": {"this_property": ["Our DFT code, r²SCAN single point with density of states (32 atoms, 112 k-points, 432-point k-mesh for the density of states, spin-polarised): 16 min on 16 vCPUs (AMD EPYC)."]}}